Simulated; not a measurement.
{"formula": "TaNi3Pd2", "space_group": "Cmmm", "property": "magnetic ground state among collinear orders", "method": {"name": "r²SCAN", "program": "dft", "known_error": "On metals of V to Ni other than oxides and halides in our tests, it told rightly whether a magnet has a net moment or is an antiferromagnet in 82 of 96, made strong magnets' net moments 14% too large on average, and gave moments to 13 of 22 that have no magnetic order. Its competing phases and elements may have used any of our builds. Put on one zero, their energies agreed within 0.13 meV per atom in nine of ten, but about one magnetic run in fifty ended in another state."}, "notes": ["The values leave out spin–orbit coupling."], "structure": {"cell": {"a": 3.798, "b": 11.266, "c": 3.652}, "sites": [["Ta", "2a", 0, 0, 0], ["Ni", "2c", 0.5, 0, 0.5], ["Ni", "4j", 0, 0.1631, 0.5], ["Pd", "4i", 0, 0.3369, 0]], "relaxed_in": "r²SCAN", "starting_structure": "a calculated one from the Alexandria database"}, "values": {"magnetic_order": "none", "kind_of_order_is_decided_in_this_method": true, "net_moment_μB_per_formula_unit": 0.0}, "ground_state": {"method": "r²SCAN", "program": "dft", "energy_above_hull_meV_per_atom": 95}, "notes_on_the_results": {"notes": ["No lower state came from starting with parallel or opposed spins."]}}